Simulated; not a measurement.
{"formula": "Ca2Ru3O8", "space_group": "C2/m", "property": "altermagnetism and spin splitting", "method": {"name": "r²SCAN", "program": "dft", "known_error": "Its classing of a given order agreed with a second analysis for all 137 antiferromagnets in our tests, so it is as sure as the calculated order and structure."}, "notes": ["The remaining notes are on the crystal's structure and ground state.", "r²SCAN can choose the wrong magnetic order, or give one to a crystal that really has none."], "caution": "The crystal's structure or ground state is in some doubt; see the notes after the results.", "values": {"is_altermagnet": false, "largest_spin_moment_within_a_sphere_μB": 1.18}, "structure": {"cell": {"a": 11.111, "b": 6.291, "c": 5.068, "beta": 110.21}, "sites": [["Ca", "4i", 0.2776, 0, 0.8402], ["Ru", "2a", 0, 0, 0], ["Ru", "4h", 0, 0.258, 0.5], ["O", "4i", 0.0982, 0, 0.4168], ["O", "4i", 0.4014, 0, 0.5588], ["O", "8j", 0.1086, 0.2183, 0.9]], "relaxed_in": "r²SCAN", "starting_structure": "a calculated one from the Open Quantum Materials Database"}, "ground_state": {"method": "r²SCAN", "program": "dft", "energy_above_hull_meV_per_atom": 35, "magnetic_order": "antiferromagnetic"}, "notes_on_the_results": {"notes": ["In the calculated order, spins are parallel out to 3.01 Å, and opposed in all of the Ru2–Ru2 pairs at 3.04 Å and in none at 3.25 Å. An element's sites are numbered as they come in the structure. The real crystal's pattern can be another.", "It isn't an altermagnet, since a translation takes one spin's atoms to the other's, which makes the two spins' bands the same at every k-point. None of the orders that were searched is one.", "The remaining notes are on the crystal's structure and ground state.", "The crystal's relaxation began in space group P1 with 13 atoms in the primitive cell, and ended within 0.03 Å of the higher symmetry of space group C2/m.", "Without a U, the gap in r²SCAN of a compound with moments on an open d shell can be several times too narrow.", "The ground state leaves out spin–orbit coupling, which is strong on Ru, and can change or remove the moments, and with them the order and any gap."]}}